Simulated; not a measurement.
{"material": "amorphous SiO₂/largely crystalline HfO₂ with an oxide layer of 75% Gd and 25% Sr", "family": "dipole layers between amorphous silica and largely crystalline hafnia", "design": {"dopant": "Sr", "codopant": "Gd", "share": 75}, "added_cations_1e14_per_cm2": {"Gd": 5.44, "Sr": 1.81}, "method": "Learned potentials made this structure. NEP89 quenched the two films, and PET-MAD relaxed them, and then, with every mass set to 25 u, melted the middle of the stack at 5000 K, held it at 3200 K for 4.5 ps, cooled it to 1400 K in 9 ps and then to 100 K, and relaxed it. r²SCAN in VASP at 420 eV (PAW, Γ point, dipole correction) then relaxed it for up to 12 steps, towards 0.12 eV/Å. Atoms tagged 0 stayed where the potentials put them, and those tagged 2 moved as one body. A threshold shift is the vacuum step of a blank, which is the same stack with a layer of HfO₂, less this stack's. The learned potential is poor for open 4f shells, so it melted Y in place of Gd, and only the DFT relaxation tells the two apart. There Gd is trivalent, with its 4f electrons held in the core, so their levels are left out of the gap. Our DFT code has no PAW file of Eu, Gd or Yb with 4f in the core, so VASP calculated these cells. The undoped ones are our DFT code's.", "check_against_measurements": "This method missed its check: for six elements, differences between mean shifts were 0.32 V off, where 0.25 was allowed and predicting no change gives 0.44. That supports a large change's direction, and not its size. The other quantities are unchecked. Measured with Gd alone, in other stacks: about −0.35 V from a cap of unknown dose, though +0.11 V without the gate's silicon overlayer (Caraveo-Frescas et al., Applied Physics Letters, 2012). Measured with Sr alone, in other stacks: the most negative of five caps of unknown dose (Kirsch et al., Applied Physics Letters, 2008), whose shifts were 0.25 to 0.6 V in size (Sivasubramani et al., VLSI Symposium 2007).", "limits": "There is no silicon channel, gate metal or fixed charge, and the layer was put at the interface by hand. The potentials have no explicit long-range electrostatics. PET-MAD's energies favour large dipoles more than r²SCAN's do, so it probably exaggerates differences between layers. The slab's free faces can set its gap. The melt's height is fixed by an assumed volume for each oxide, which the added thickness mostly repeats.", "note": "This is one small glass. Its step scatters from glass to glass by 0.6 to 1.2 V, depending on the layer, so only the mean of many is a prediction. A state's shares are of its weight inside VASP's PAW spheres, and another division would give other shares.", "zero_of_the_shifts": "The blank only adds HfO₂ to HfO₂, which should shift nothing, yet its vacuum step lies 0.26 ± 0.05 V from that of the stack with no layer, for an unknown cause. So the zero of these shifts is unsure by about that much, and those from the blank were mostly more negative than the measured ones.", "threshold_shift_of_all_cells_V": {"mean": -0.618, "standard_error": 0.074, "cells": 128, "mean_from_the_stack_with_no_layer": -0.353}, "r2SCAN": {"vacuum_step_hafnia_less_silica_eV": -1.093, "slab_gap_eV": 4.121, "highest_filled_state_shares": {"Si": 0.0, "O": 0.91, "Hf": 0.06, "Gd": 0.03, "Sr": 0.0}, "lowest_empty_state_shares": {"Si": 0.0, "O": 0.13, "Hf": 0.83, "Gd": 0.03, "Sr": 0.0}, "threshold_shift_V": -0.387, "largest_force_left_eV_per_angstrom": 0.115, "dopants": {"Gd": {"effective_coordination_number": 5.15, "oxygen_bond_angstrom": 2.27, "share_of_its_oxygens_on_Si": 0.52, "share_of_its_oxygens_on_Hf": 0.48}, "Sr": {"effective_coordination_number": 4.95, "oxygen_bond_angstrom": 2.491, "share_of_its_oxygens_on_Si": 0.11, "share_of_its_oxygens_on_Hf": 0.78}}, "Si_O_Si_bridges": 42, "oxygens_on_one_Si": 12, "O_O_bonds": 0}, "structure_from_the_learned_potentials": {"cell_angstrom": [10.5, 10.5, 29.0], "elements": "Si O Si O O O O O O Si O O Si O O O Si O O O Si O O O Si O O O O O Si O Si Si Si Si Si Si O O O O O Si Si O O O Si O O Si O Si Si O O Si O Si O O O O Si O O O O O Si O O Hf O O O O O O O O Hf Hf O Hf O O Hf O O O O O O O O O Hf Hf Hf Hf Hf Hf Hf O Hf O O O O O Hf Hf Hf Hf O O O Hf O O O Hf O O O Hf O O O O O Hf Hf O O O O Hf O Hf O O Gd Gd O O Gd Gd O O O O O O Gd Sr O Gd O Sr O", "tags": "0010100110000100011111110000010100001110001101101101011001100100011011102112212211121121212121122212121112211112112122112222112222121221121212211111111111111111111", "positions_angstrom": [[4.132, 8.754, 5.903], [2.688, 8.373, 5.201], [6.196, 9.34, 12.568], [7.721, 10.191, 6.264], [10.2, 10.019, 17.909], [3.812, 10.216, 6.511], [1.936, 1.716, 6.022], [4.888, 1.598, 10.0], [6.84, 0.119, 11.794], [5.612, 3.394, 6.615], [0.353, 2.418, 8.111], [10.269, 0.332, 6.617], [8.254, 7.881, 8.438], [9.534, 3.148, 10.214], [8.756, 3.938, 7.874], [3.432, 5.638, 8.321], [9.342, 2.672, 8.705], [2.422, 2.222, 10.746], [3.921, 10.137, 15.86], [7.003, 2.62, 10.842], [1.852, 5.068, 13.168], [4.96, 4.144, 10.733], [8.912, 1.742, 12.55], [1.311, 6.564, 9.989], [0.407, 1.832, 6.573], [3.043, 1.366, 8.291], [9.001, 9.326, 8.421], [4.945, 4.82, 6.192], [0.233, 7.231, 5.523], [2.083, 8.271, 11.841], [9.237, 6.753, 5.961], [3.598, 7.781, 9.771], [8.638, 3.799, 6.247], [2.546, 6.866, 8.946], [3.883, 5.871, 6.766], [1.753, 7.31, 6.048], [0.89, 7.24, 11.413], [7.324, 1.639, 12.172], [3.078, 10.245, 10.421], [9.83, 2.774, 5.746], [2.514, 5.866, 5.871], [5.71, 3.415, 8.219], [6.514, 3.274, 18.737], [2.338, 2.322, 12.358], [7.04, 8.724, 6.045], [5.535, 4.968, 13.3], [5.853, 9.723, 14.086], [8.46, 1.379, 8.227], [5.709, 2.985, 9.852], [6.566, 2.135, 13.526], [4.424, 7.41, 6.791], [8.373, 7.331, 11.448], [5.634, 8.903, 5.241], [4.509, 4.343, 12.285], [2.421, 10.06, 16.419], [9.16, 6.843, 7.584], [8.917, 5.226, 5.533], [3.33, 1.219, 9.842], [7.877, 7.415, 9.92], [3.354, 1.25, 6.722], [6.888, 8.104, 7.567], [9.915, 7.937, 11.451], [7.098, 3.296, 5.95], [4.581, 2.198, 6.211], [8.854, 0.055, 7.377], [1.402, 0.674, 15.839], [7.308, 8.116, 12.453], [1.863, 7.658, 7.668], [8.312, 5.853, 12.047], [3.172, 5.292, 12.261], [3.422, 8.793, 11.012], [8.114, 7.74, 5.298], [9.122, 1.552, 23.744], [6.571, 1.132, 18.299], [7.96, 5.116, 20.115], [6.312, 1.55, 23.795], [9.122, 5.054, 23.742], [7.594, 9.832, 17.686], [1.382, 3.301, 21.983], [3.878, 8.55, 23.746], [7.841, 7.025, 18.226], [10.489, 2.086, 19.285], [1.344, 8.337, 18.328], [10.417, 10.299, 23.371], [0.034, 8.408, 19.917], [4.653, 3.402, 19.806], [3.873, 1.557, 23.74], [5.336, 5.318, 19.708], [7.75, 1.552, 22.272], [5.209, 1.454, 19.862], [3.914, 6.8, 21.786], [2.314, 6.575, 18.239], [9.128, 8.553, 23.745], [8.491, 1.894, 17.663], [6.01, 1.604, 16.375], [3.87, 5.054, 23.746], [6.312, 5.05, 23.796], [3.907, 3.308, 21.786], [6.708, 5.423, 18.1], [5.167, 6.801, 23.371], [8.888, 8.626, 16.659], [2.501, 5.052, 22.27], [8.775, 3.319, 19.329], [9.29, 6.696, 19.588], [3.798, 6.643, 19.567], [6.633, 3.301, 21.982], [10.419, 6.801, 23.367], [9.706, 2.082, 15.407], [1.072, 3.26, 17.283], [7.964, 1.312, 20.061], [5.155, 10.023, 18.398], [9.159, 3.3, 21.788], [1.543, 3.478, 19.218], [10.499, 1.527, 17.173], [7.749, 5.052, 22.271], [3.715, 0.053, 19.652], [9.162, 10.3, 21.787], [1.063, 5.052, 23.793], [4.974, 6.953, 17.806], [9.128, 10.047, 19.699], [1.062, 1.55, 23.799], [6.319, 8.553, 23.797], [6.636, 10.3, 21.979], [5.162, 3.302, 23.369], [6.232, 4.93, 16.167], [4.794, 8.843, 11.865], [6.638, 6.802, 21.985], [5.17, 10.3, 23.37], [1.386, 10.302, 21.983], [3.912, 10.298, 21.788], [7.998, 8.564, 20.205], [9.162, 6.803, 21.785], [2.947, 8.553, 20.003], [2.505, 8.552, 22.272], [2.498, 1.552, 22.272], [2.622, 1.766, 20.14], [2.763, 4.936, 20.225], [1.388, 6.803, 21.977], [10.449, 4.826, 19.428], [10.413, 3.3, 23.372], [7.36, 7.722, 15.67], [7.754, 8.552, 22.273], [1.069, 8.55, 23.794], [10.215, 7.281, 17.575], [4.916, 1.14, 14.562], [9.443, 3.951, 12.151], [0.692, 6.011, 12.495], [3.834, 2.879, 12.898], [10.401, 0.606, 14.018], [7.17, 6.033, 14.204], [3.49, 3.517, 18.25], [8.52, 4.424, 17.562], [9.565, 9.478, 15.063], [1.953, 1.006, 13.129], [1.247, 3.549, 12.723], [1.847, 8.565, 16.343], [7.703, 3.078, 15.813], [3.671, 5.154, 16.438], [2.384, 10.291, 18.084], [5.658, 8.765, 16.715], [8.717, 4.582, 14.433], [10.489, 5.172, 16.281], [1.975, 5.2, 14.728]]}, "structure_after_r2SCAN": {"cell_angstrom": [10.5, 10.5, 29.0], "elements": "Si O Si O O O O O O Si O O Si O O O Si O O O Si O O O Si O O O O O Si O Si Si Si Si Si Si O O O O O Si Si O O O Si O O Si O Si Si O O Si O Si O O O O Si O O O O O Si O O Hf O O O O O O O O Hf Hf O Hf O O Hf O O O O O O O O O Hf Hf Hf Hf Hf Hf Hf O Hf O O O O O Hf Hf Hf Hf O O O Hf O O O Hf O O O Hf O O O O O Hf Hf O O O O Hf O Hf O O Gd Gd O O Gd Gd O O O O O O Gd Sr O Gd O Sr O", "tags": "0010100110000100011111110000010100001110001101101101011001100100011011102112212211121121212121122212121112211112112122112222112222121221121212211111111111111111111", "positions_angstrom": [[4.132, 8.754, 5.903], [2.688, 8.373, 5.201], [6.191, 9.283, 12.499], [7.721, 10.191, 6.264], [10.207, 9.848, 17.6], [3.812, 10.216, 6.511], [1.936, 1.716, 6.022], [4.856, 1.632, 10.035], [6.775, 0.048, 11.66], [5.612, 3.394, 6.615], [0.353, 2.418, 8.111], [10.269, 0.332, 6.617], [8.254, 7.881, 8.438], [9.558, 3.12, 10.196], [8.756, 3.938, 7.874], [3.432, 5.638, 8.321], [9.342, 2.672, 8.705], [2.377, 2.233, 10.679], [3.866, 9.929, 15.545], [7.039, 2.56, 10.732], [1.836, 5.06, 13.017], [5.056, 4.198, 10.684], [8.906, 1.587, 12.383], [1.284, 6.577, 9.949], [0.407, 1.832, 6.573], [3.043, 1.366, 8.291], [9.001, 9.326, 8.421], [4.945, 4.82, 6.192], [0.233, 7.231, 5.523], [2.02, 8.286, 11.814], [9.237, 6.753, 5.961], [3.587, 7.78, 9.774], [8.638, 3.799, 6.247], [2.546, 6.866, 8.946], [3.883, 5.871, 6.766], [1.753, 7.31, 6.048], [0.844, 7.24, 11.366], [7.319, 1.552, 12.039], [3.079, 10.243, 10.416], [9.83, 2.774, 5.746], [2.514, 5.866, 5.871], [5.71, 3.415, 8.219], [6.513, 3.094, 18.444], [2.374, 2.333, 12.289], [7.04, 8.724, 6.045], [5.343, 5.106, 13.274], [5.94, 9.69, 14.023], [8.46, 1.379, 8.227], [5.724, 2.982, 9.825], [6.553, 2.088, 13.374], [4.424, 7.41, 6.791], [8.348, 7.278, 11.395], [5.634, 8.903, 5.241], [4.461, 4.418, 12.171], [2.378, 9.858, 16.118], [9.16, 6.843, 7.584], [8.917, 5.226, 5.533], [3.318, 1.217, 9.836], [7.834, 7.381, 9.882], [3.354, 1.25, 6.722], [6.888, 8.104, 7.567], [9.868, 7.93, 11.4], [7.098, 3.296, 5.95], [4.581, 2.198, 6.211], [8.854, 0.055, 7.377], [1.371, 0.498, 15.583], [7.279, 8.055, 12.372], [1.863, 7.658, 7.668], [8.299, 5.784, 11.943], [3.084, 5.295, 12.015], [3.387, 8.788, 11.015], [8.114, 7.74, 5.298], [9.109, 1.372, 23.383], [6.558, 0.953, 18.038], [7.96, 4.944, 19.785], [6.3, 1.369, 23.433], [9.11, 4.874, 23.38], [7.607, 9.684, 17.389], [1.37, 3.12, 21.621], [3.865, 8.37, 23.384], [7.858, 6.836, 17.935], [10.48, 1.907, 18.984], [1.349, 8.158, 18.037], [10.404, 10.118, 23.01], [0.03, 8.246, 19.606], [4.644, 3.225, 19.47], [3.86, 1.376, 23.379], [5.321, 5.132, 19.413], [7.737, 1.371, 21.91], [5.178, 1.285, 19.552], [3.901, 6.619, 21.424], [2.319, 6.406, 17.908], [9.116, 8.372, 23.384], [8.482, 1.693, 17.387], [5.92, 1.442, 16.169], [3.857, 4.874, 23.384], [6.299, 4.87, 23.434], [3.895, 3.127, 21.424], [6.725, 5.251, 17.858], [5.154, 6.62, 23.01], [8.92, 8.488, 16.386], [2.488, 4.872, 21.908], [8.777, 3.135, 19.036], [9.301, 6.523, 19.272], [3.796, 6.462, 19.228], [6.62, 3.121, 21.62], [10.407, 6.621, 23.005], [9.689, 1.855, 15.114], [1.06, 3.051, 16.982], [7.949, 1.135, 19.754], [5.171, 9.835, 18.139], [9.146, 3.119, 21.426], [1.542, 3.289, 18.9], [10.475, 1.352, 16.878], [7.737, 4.871, 21.91], [3.709, -0.126, 19.331], [9.149, 10.119, 21.426], [1.05, 4.871, 23.431], [4.993, 6.774, 17.518], [9.12, 9.876, 19.371], [1.05, 1.37, 23.437], [6.306, 8.372, 23.435], [6.623, 10.12, 21.618], [5.149, 3.121, 23.008], [6.272, 4.766, 15.935], [4.739, 8.807, 11.893], [6.625, 6.622, 21.623], [5.157, 10.119, 23.008], [1.373, 10.121, 21.622], [3.9, 10.117, 21.427], [7.993, 8.4, 19.863], [9.15, 6.622, 21.424], [2.937, 8.364, 19.672], [2.492, 8.372, 21.91], [2.486, 1.371, 21.91], [2.603, 1.578, 19.79], [2.758, 4.748, 19.874], [1.376, 6.622, 21.616], [10.46, 4.649, 19.11], [10.4, 3.119, 23.01], [7.398, 7.596, 15.432], [7.741, 8.371, 21.911], [1.056, 8.369, 23.433], [10.21, 7.125, 17.304], [4.785, 1.071, 14.363], [9.46, 3.879, 12.153], [0.636, 5.989, 12.416], [3.84, 2.956, 12.786], [10.451, 0.398, 13.722], [7.186, 5.916, 14.064], [3.492, 3.333, 17.91], [8.531, 4.229, 17.298], [9.587, 9.254, 14.752], [2.144, 0.985, 13.068], [1.252, 3.515, 12.655], [1.768, 8.382, 16.041], [7.682, 2.876, 15.565], [3.785, 4.988, 16.116], [2.392, 10.082, 17.778], [5.665, 8.642, 16.395], [8.759, 4.443, 14.284], [10.525, 5.032, 16.083], [2.015, 5.194, 14.563]]}, "run_times": ["melt and quench of 2 cells with the learned potential PET-MAD, 64 runs (163 atoms): 2,127 to 6,183 s each on 4 vCPUs (AMD EPYC, Intel Xeon).", "r²SCAN relaxation in VASP, 128 runs (163 atoms): 764 to 6,133 s each on 16 vCPUs (AMD EPYC, Intel Xeon).", "HSE06 single point in VASP, 4 runs (163 atoms): 1,410 to 1,821 s each on 16 vCPUs (AMD EPYC, Intel Xeon)."]}